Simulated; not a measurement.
{"formula": "GaSe", "space_group": "C2/m", "property": "point defect", "of": {"defect": "Se vacancy", "site": ["Se", "4i", 0.3423, 0, 0.9418]}, "method": {"name": "HSE06 supercell at one k-point, with the atoms held where r²SCAN+rVV10 left them after a search in PBEsol, and corrected for its size", "program": "VASP 6.6.1, with our DFT code for the band gap and the permittivities, and pydefect 0.10.1 for the correction", "known_error": "Seven anion vacancies' levels were 0.5 eV from measured ones on average."}, "notes": ["Charges from +2 to −4 were calculated, in a supercell of 48 atoms whose images lie 10.0 Å apart. There, at one mean-value k-point, away from Γ, VASP relaxed 24 defect structures with PBEsol, and then, with r²SCAN+rVV10, the best at each charge that the defect held. A relaxation stops, often at its first step in the second functional, once it is predicted to gain under 4 meV more in the first or 8 meV in the second, and that gain is counted. One that runs out of steps may have up to 50 meV left. The size correction (after Kumagai and Oba) uses a static permittivity of 6.2 to 11.2 by axis. Of three sites it is on the one that is lowest at a charge of 0, by 0.07 and 0.19 eV in PBEsol. Its other charges were started only there, and on another site its levels may differ.", "The remaining notes are on the crystal's structure and ground state.", "The gap in r²SCAN+rVV10 is typically 20 to 30% too narrow, by our tests."], "caution": "Some of these results are doubtful; see the notes after them.", "structure": {"cell": {"a": 16.601, "b": 3.757, "c": 9.818, "beta": 104.74}, "sites": [["Ga", "4i", 0.0665, 0, 0.0876], ["Ga", "4i", 0.2539, 0, 0.699], ["Ga", "4i", 0.3623, 0, 0.5754], ["Se", "4i", 0.0441, 0, 0.3296], ["Se", "4i", 0.3438, 0, 0.3202], ["Se", "4i", 0.3423, 0, 0.9418]], "relaxed_in": "r²SCAN+rVV10", "starting_structure": "a calculated one from the Alexandria database"}, "values": {"host_band_gap_eV": 2.15, "stable_charges": [2, 0, -1, -2], "further_charges_may_be_stable": true, "transition_levels": [{"charges": "+2/0", "above_valence_band_eV": 0.26, "below_conduction_band_eV": 1.89}, {"charges": "0/-1", "above_valence_band_eV": 1.69, "below_conduction_band_eV": 0.47}, {"charges": "-1/-2", "above_valence_band_eV": 1.89, "below_conduction_band_eV": 0.26}]}, "ground_state": {"method": "r²SCAN+rVV10", "program": "our DFT code", "energy_above_hull_meV_per_atom": 17, "magnetic_order": "none"}, "notes_on_the_results": {"notes": ["VASP then ran HSE06 on five of the defect's structures and on the perfect cell, with the atoms held. Those are the states that were stable in r²SCAN or might become so, and the hybrid hasn't tested any other charge. The valence-band top is the perfect cell's highest level, moved by r²SCAN's step from its k-point to the true top, and the gap of 2.2 eV is HSE06's by our DFT code.", "As the Fermi level rises through the gap, the defect's charge seems to go from +2 to 0, then −1, then −2. (+2/0) lies 0.26 eV above the valence-band top and 1.89 eV below the conduction-band bottom. It takes more than one electron at once (negative U), and there the charge +1 lies 0.16 eV higher. (0/−1) lies 1.69 eV above the valence-band top and 0.47 eV below the conduction-band bottom. (−1/−2) lies 1.89 eV above the valence-band top and 0.26 eV below the conduction-band bottom.", "Counting from the valence-band top, the study from r²SCAN+rVV10's energies, in the same gap, has (+2/0) at 0.09 eV; (0/−1) at 1.50 eV; (−1/−2) at 1.76 eV.", "At a charge of 0, its 3 nearest Ga (at first 2.47 Å away) move about 0.25 Å inwards. At a charge of −1, with one unpaired electron and 45% of the atoms' spin on two Ga, its 3 nearest Ga (at first 2.47 Å away) move by 0.3 to 0.5 Å inwards. At a charge of −2, its 3 nearest Ga (at first 2.47 Å away) move by 0.3 to 0.7 Å inwards. At a charge of +2, its 3 nearest Ga (at first 2.47 Å away) move about 0.45 Å outwards.", "That near the valence-band top, and at so high a charge, (+2/0) may not lie in the gap at all, given the error of the correction for the cell's size. That near the conduction-band bottom, and at so high a charge, (−1/−2) may not lie in the gap at all, given the error of the correction for the cell's size.", "The study in r²SCAN has these doubts, which the hybrid hasn't tested. A separate search, for the crystal's doping limits, found this defect lower, with a formation energy at the valence-band top of 1.23 eV at a charge of +2 and 4.69 eV at −2, though perhaps on another site. So a stable charge or a level may be missing or wrong here.", "The charge −1 is stable by only 0.10 eV, which is within this method's error, so it may not be stable at all.", "The remaining notes are on the crystal's structure and ground state.", "The crystal lies 17 meV per atom above another structure of this formula, a measured one (COD 2105478) in space group P-6m2."]}, "run_times": {"this_property": ["Our DFT code, r²SCAN single point, 2 runs (12 atoms): 20 s (36 k-points) and 36 s (144 k-points) on 4 vCPUs (AMD EPYC).", "Our DFT code, r²SCAN single point with band energies (12 atoms, 36 k-points, bands at 61 k-points): 8 s on 16 vCPUs (AMD EPYC).", "Our DFT code, r²SCAN single point with band energies (12 atoms, 36 k-points, bands at 5 k-points): 16 s on 4 vCPUs (AMD EPYC).", "Our DFT code, HSE06 single point with band energies (12 atoms, 36 k-points, bands at 3 k-points): 1.9 min on 16 vCPUs (Intel Xeon).", "Our DFT code, r²SCAN single point with band energies (12 atoms, 60 k-points, bands at 4 k-points): 12 s on 4 vCPUs (Intel Xeon).", "Our DFT code, r²SCAN DFPT Γ-point phonons, permittivity and Born charges with their ground state (12 atoms, 60 k-points, further k-points of its own for the field's response): 95 s on 16 vCPUs (Intel Xeon).", "pydefect, finite-size charge corrections, 29 runs: 2 to 3 s each on 4 vCPUs, summing to 66 s.", "Its runs, timed or not, include those on the perfect crystal, and the semilocal search for the defect's structures."]}}